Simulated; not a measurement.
{"fragment": "Mo", "formula": "Mo", "covered_by": "F*, 6 in the cell, or 5.4 a nm²", "face": "Mo(321)", "about": "Part of a network of reactions for the thermal atomic layer deposition of Mo on itself. The slab was cut from the crystal at rev-vdW-DF2's lattice (a = 3.149 Å), and is 8.2 Å thick, with its lowest 45% of atoms held. It has narrow (110) terraces, between close-packed steps. In rev-vdW-DF2's tests of this slab with Cl, CO and an adatom, a finer k-mesh than the energies' moved an energy of adsorption by up to 0.02 eV (0.9%), a wider cell (where the site was the same) by 0.010 eV (0.5%), and more held layers by 0.007 eV (0.4%), where the percentages are of those energies' mean size.", "method": "Plane-wave PAW DFT in our DFT code. rev-vdW-DF2 made the structures and vibrations, from starts that learned potentials proposed, and r²SCAN+rVV10, optB88-vdW and RPBE are single points on those structures. optB88-vdW is close kin to rev-vdW-DF2, so their agreement shows little. RPBE has no dispersion, so it binds large fragments too weakly, to the slab and to each other. A star marks what is adsorbed. Energies are electronic, with no zero-point energy unless they say so. PET-MAD ran with D3 dispersion. The slab is Mo66, with its lowest 30 atoms held, in a cell of 1.11 nm² by 22.5 Å, with a dipole correction. Its k-mesh is 2×2 shifted for structures and 3×3 for energies, which are extrapolated from a Gaussian smearing of 0.2 eV. Each energy had a search for lower electronic states. rev-vdW-DF2's also tested for a magnet, and the other methods have spin only where it found one. In a bond or a structure the slab's atoms are marked (s) and the layer's (l), and z is from the slab's highest atom under the layer alone. Atoms count as bonded within 1.22 times the sum of their covalent radii plus 0.1 Å, and hollows of different stacking aren't told apart. Wavenumbers are with the slab held still, so by the reduced mass the stretch of a bond to one of its atoms is too low, by up to about half where that atom is much the lighter. The layer is held still too, so the stretch of a heavy atom's bond to one of its light atoms can be several times too low. The layer's copies are spectators, and whatever the equation names is added to them. Every structure has that same count, which stay whole on the slab but are arranged anew, and its energy is taken against the layer alone, as its own search arranged it, which needn't be the lowest way. What is added can squeeze the spectators into the rest of a small cell, which can cost more than on a wide face at this coverage. Only a metal atom that is added, bare or in a complex, may bond to spectators, and not if one of its ligands is their like. Any other bond to one counts as another species, and so as another step. Whether such a layer would form, or last at a process's temperature, isn't tested here.", "the_layer_alone_in_rev-vdW-DF2": {"copies_by_their_bonds": {"F to 2 Mo": 6}}, "known_errors": ["Against 9 binding energies of H, O and small molecules on Ru, Rh and Ir, derived from measurements, the mean absolute error was 0.33 eV (29% of the mean size) in rev-vdW-DF2, 0.49 (43%) in r²SCAN+rVV10, 0.33 (29%) in optB88-vdW and 0.29 (25%) in RPBE. In rev-vdW-DF2, all of them were too strong. RPBE's error is mostly that of NH₃ and two alkanes, which it binds too weakly or not at all. In rev-vdW-DF2, 7 differences between them of over 0.2 eV (0.61 on average) were 25% off, and 100% had the right sign. So rev-vdW-DF2 missed our pass mark (0.2 eV and 25%, with differences under 50% off and 85% right in sign). Trends between faces are barely tested. No measured case had a halogen, a precursor or a large ligand, or was on Mo or a compound.", "That check is of clean faces. Among spectators only two values were checked, water's binding among O on Ru and CO's barrier to burning among O on Rh (with 0.44 of a layer, against the measured 0.5), and the mean absolute error was 0.18 eV (20% of the mean size) in rev-vdW-DF2, 0.33 (37%) in r²SCAN+rVV10, 0.18 (21%) in optB88-vdW and 0.27 (30%) in RPBE. These are too few for a pass.", "A lower arrangement may exist. A fragment that is no step's reactant has seldom had such a start.", "Of 161 random states and tops on covered faces, a search twice as long from another seed found one lower by over 0.1 eV for 29 (18%), by 1.12 eV at most, and only a higher one for 25. It found one for 1 of the 2 that had none.", "In 14 random cases with no spin in the narrower cells, VASP's r²SCAN+rVV10 gave the saddles' heights over their two ends within 0.008 eV of this program's on average (1.0% of their mean size), and 0.04 eV at worst."], "search": "The learned potential PET-MAD relaxed 62 starts, and then 32 changes to the lowest. Another learned potential relaxed the lowest again. DFT relaxed 3 of the proposed structures.", "reaction": "Mo(solid) → Mo*", "its_energy_eV": {"covered": {"rev-vdW-DF2": 1.02, "r²SCAN+rVV10": 1.2, "optB88-vdW": 0.95, "RPBE": 1.05, "range": "0.25 eV, 24% of their mean size (0.25 eV without RPBE)", "signs": "agree"}, "clean": {"rev-vdW-DF2": 0.53, "r²SCAN+rVV10": 0.58, "optB88-vdW": 0.5, "RPBE": 0.5}}, "rise_from_the_clean_face_eV": {"rev-vdW-DF2": 0.49, "r²SCAN+rVV10": 0.62, "optB88-vdW": 0.46, "RPBE": 0.55, "range": "0.16 eV, 30% of their mean size (0.16 eV without RPBE)", "signs": "agree"}, "in_rev-vdW-DF2": {"bonded": "Mo to 6 Mo; Mo to a spectator's F", "bonded_on_the_clean_face": "Mo to 6 Mo", "bonds_to_the_slab_Å": {"Mo1–Mo(s)": [2.4, 2.58, 2.68, 2.86, 3.04, 3.04]}, "bader_charge_e": 0.34, "work_function_eV": {"the_layer_alone": 5.57, "with_it": 5.39}, "wavenumbers_cm-1": "127 172 234", "to_the_nearest_spectators_Å": ["Mo1–F(l) 2.02", "Mo1–F(l) 3.69", "Mo1–F(l) 3.79"], "structure_Å": "Mo1 0.00 0.00 0.52; Mo(s) -0.94 0.05 -1.69; Mo(s) 1.10 -1.88 -1.59; Mo(s) 2.08 0.58 -0.88; Mo(s) 0.07 2.53 -0.81; Mo(s) -2.87 -0.79 -0.08; Mo(s) -0.83 -2.49 0.00; F(l) -0.29 1.82 1.35; F(l) 0.04 -3.54 1.56; F(l) -3.65 0.29 1.49"}, "run_times": ["a search for a fragment's layers with the learned potential PET-MAD (92 atoms): 2,393 s on 16 vCPUs (AMD EPYC).", "anneals by molecular dynamics, and relaxations with a learned potential, and not DFT (72 atoms): 98 s on one shared H100.", "relaxations with a learned potential, and not DFT, 2 runs (72 to 73 atoms): 1 s each on one shared H100.", "rev-vdW-DF2 relaxation of a slab in our DFT code, 7 runs (72 to 73 atoms): 80 to 369 s each on 16 vCPUs (AMD EPYC, Intel Xeon).", "rev-vdW-DF2 single point on a slab in our DFT code, with a search for lower electronic states, 4 runs (72 to 73 atoms): 23 to 425 s each on 16 vCPUs (AMD EPYC, Intel Xeon).", "a search for a fragment's poses with the learned potential PET-MAD (67 atoms): 94 s on 16 vCPUs (AMD EPYC).", "a search for a fragment's poses among spectators with the learned potential PET-MAD (73 atoms): 133 s on 16 vCPUs (Intel Xeon).", "r²SCAN+rVV10 single point on a slab in our DFT code, with a search for lower electronic states, 2 runs (72 to 73 atoms): 137 to 197 s each on 16 vCPUs (AMD EPYC).", "optB88-vdW single point on a slab in our DFT code, with a search for lower electronic states, 2 runs (72 to 73 atoms): 49 to 60 s each on 16 vCPUs (AMD EPYC).", "RPBE single point on a slab in our DFT code, with a search for lower electronic states, 2 runs (72 to 73 atoms): 28 to 47 s each on 16 vCPUs (AMD EPYC).", "rev-vdW-DF2 force constants of an adsorbate by finite differences in our DFT code (73 atoms): 147 s on 16 vCPUs (Intel Xeon)."]}